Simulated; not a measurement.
{"formula": "Fr3Sb", "space_group": "P6_3/mmc", "property": "electric field gradients and quadrupole couplings", "method": {"name": "r²SCAN+rVV10", "program": "dft", "known_error": "In our tests on 74 crystals, 83 quadrupole couplings of various elements lay typically 10% from the measured ones, and within 25% four times in five, though small ones can be far off."}, "notes": ["The gradients are for atoms at rest. Vzz is the tensor's principal value of largest size. A coupling is the size of eQVzz/h, for the isotope's tabulated quadrupole moment Q (Stone, IAEA, INDC(NDS)-0833, 2021). A site's number counts its element's sites in the structure's order.", "Spin–orbit coupling is left out, which can move the gradients at and beside Sb. In our tests it moved some heavy elements' by next to nothing, and Bi's in Bi₂Se₃ by over half.", "We haven't compared a gradient at Fr1 and Fr2 with measurement, so the known error doesn't cover it.", "The remaining notes are on the crystal's structure and ground state.", "Nearly all the compounds of Fr from which the hull is built are copies of like elements' compounds, so a missing competing phase is likelier than usual."], "caution": "The crystal's structure or ground state is in some doubt; see the notes after the results.", "values": {"sites": {"Fr1": {"Vzz_1e21_V_per_m2": 34.5, "asymmetry": 0.0}, "Fr2": {"Vzz_1e21_V_per_m2": -13.0, "asymmetry": 0.0}, "Sb": {"Vzz_1e21_V_per_m2": 2.86, "asymmetry": 0.0, "Vzz_axis": "along c (towards a neighbouring Fr)", "isotope": "121Sb", "quadrupole_coupling_size_MHz": 37.5, "highest_NQR_line_MHz": 11.3}}}, "structure": {"cell": {"a": 6.667, "c": 11.856}, "sites": [["Fr", "2b", 0, 0, 0.25], ["Fr", "4f", "1/3", "2/3", 0.5824], ["Sb", "2c", "1/3", "2/3", 0.25]], "relaxed_in": "r²SCAN+rVV10", "starting_structure": "a guess, made by putting other elements into another crystal's structure, with its cell estimated from like compounds, by learned potentials and a fit to DFT's volumes"}, "ground_state": {"method": "r²SCAN+rVV10", "program": "dft", "energy_above_hull_meV_per_atom": 12, "magnetic_order": "none"}, "notes_on_the_results": {"notes": ["By Löwdin's projections, Sb's p orbital along the axis of Vzz holds 1.55 electrons, and the two across it 1.57 each on average. These counts move charge from anions to cations, so they compare only between sites with like neighbours, and to about 0.03 electron. In our tests an imbalance of under 0.2 electron followed the gradient poorly.", "At Fr1 and Fr2, a coarser mesh of k-points may change the gradient by up to a quarter, or by 0.04 × 10²¹ V/m² where it is small.", "The remaining notes are on the crystal's structure and ground state.", "The crystal lies 12 meV per atom above another structure of this formula, one built by analogy with a form of Cs₃Sb, in space group Fm-3m.", "The ground state's bands, in r²SCAN+rVV10, touch or overlap only slightly, and that functional can close a real gap.", "Spin–orbit coupling takes the ground state's density of states at the Fermi level from 0.07 to 0.23 per eV per atom."]}, "run_times": {"this_property": ["r²SCAN+rVV10 single point with electric field gradients, 2 runs (8 atoms): 18 s (600 k-points) and 25 s (1,008 k-points) on 16 vCPUs (Intel Xeon).", "r²SCAN+rVV10 single point (8 atoms, 320 k-points): 88 s on 4 vCPUs (Intel Xeon).", "Together these used 17 vCPU-minutes."]}}